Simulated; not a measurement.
{"formula": "KSb4F13", "space_group": "I-4", "property": "large polarons", "method": {"name": "r²SCAN, by Fröhlich's model and Feynman's solution of it, from the band masses, the Born charges and the vibrations at Γ", "program": "dft", "known_error": "In our tests on six simple semiconductors and halides, the electrons' coupling lay within 20% of the value that follows from measurements in five (listed by Devreese, arXiv:cond-mat/0004497) and was half of it in CuCl (whose measured phonon we took from memory), and holes, edges of d or f bands and compounds of Pb, Bi or Po weren't tested."}, "notes": ["Spin–orbit coupling is left out. Where an edge is made of the levels of Sb, other than s levels, it can change that carrier's mass severalfold, and the other values change with the mass.", "Masses are in electron masses, at the polar phonons' energy from each band edge, and α is the Fröhlich coupling. The model leaves out short-range forces, which can trap a carrier whatever its α.", "Here k is in the reciprocal vectors of the cell that is given.", "The remaining notes are on the crystal's structure and ground state.", "The gap of a halide in r²SCAN is typically 25 to 35% too narrow, by our tests."], "caution": "Some of these results are doubtful; see the notes after them.", "structure": {"cell": {"a": 9.551, "c": 6.371}, "sites": [["K", "2a", 0, 0, 0], ["Sb", "8g", 0.0241, 0.2979, 0.497], ["F", "2c", 0, 0.5, 0.25], ["F", "8g", 0.0709, 0.8501, 0.6633], ["F", "8g", 0.0846, 0.3675, 0.9032], ["F", "8g", 0.0959, 0.7701, 0.2713]], "relaxed_in": "r²SCAN", "starting_structure": "a calculated one from the Materials Project"}, "values": {"electron_frohlich_coupling": 9.51, "electron_polaron_binding_meV": null, "electron_polaron_mass_m_e": null, "hole_frohlich_coupling": 19.3, "hole_polaron_binding_meV": null, "hole_polaron_mass_m_e": null, "mean_longitudinal_polar_phonon_meV": 33}, "ground_state": {"method": "r²SCAN", "program": "dft", "energy_above_hull_meV_per_atom": 0, "magnetic_order": "none"}, "notes_on_the_results": {"notes": ["ε∞ is 2.58 and ε₀ is 15.4, and 1/ε∞ − 1/ε₀, as a mean over directions, is 0.322. The longitudinal polar modes that screen most lie between 9 and 72 meV. One mean stands for them only roughly.", "Electrons, at a point near k = (0, 0, 0.59): the conductivity mass is 1.9, and α uses ⟨√m⟩² = 1.9. Summed over the polar modes, α is 9.51, and with a mean phonon of 33 meV the length √(ħ/2mω) is 7.9 Å. The polaron is bound by 409 meV, and its mass is 170. The polaron's binding and mass count as no value, since so strongly coupled a carrier may well trap itself and hop, which a large polaron's model doesn't describe.", "Holes, at Γ: the conductivity mass is 7.6, and α uses ⟨√m⟩² = 7.7. Summed over the polar modes, α is 19.33, and with a mean phonon of 33 meV the length √(ħ/2mω) is 3.9 Å. The polaron is bound by 1390 meV, and its mass is 19000. The polaron's binding and mass count as no value, since so strongly coupled a carrier may well trap itself and hop, which a large polaron's model doesn't describe."]}, "run_times": {"this_property": ["r²SCAN DFPT Γ-point phonons, permittivity and Born charges with their ground state (18 atoms, 32 k-points, further k-points of its own for the field's response): 33 s on 16 vCPUs (AMD EPYC).", "r²SCAN single point with band energies, 2 runs (18 atoms, 32 k-points): 11 s (bands at 49 k-points) and 17 s (bands at 98 k-points) on 16 vCPUs (AMD EPYC).", "Together these used 16 vCPU-minutes."]}}